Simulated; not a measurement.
{"formula": "AlCr2VS6", "space_group": "R3", "property": "refractive index and optical absorption", "method": {"name": "r²SCAN by independent particles, moved to HSE06's gap, without excitons, local fields, phonons or spin–orbit coupling", "program": "dft", "known_error": "We have no test on magnets, and in our tests on 54 other crystals with direct gaps over 1.2 eV, it missed the refractive index measured below the gap by 3% on average."}, "notes": ["HSE06 can open a false gap in a magnetic chalcogenide, pnictide or intermetallic compound of V, Cr, Fe, Co or Ni that is really a metal, or make a real gap far too wide: in one of our tests three times the measured one.", "The onsets share the error of HSE06's gap. In our tests on 44 magnetic insulators of 3d metals, HSE06 missed the measured gap, mostly an edge of absorption, by 0.7 eV on average, and was usually too wide.", "Coordinates of k are in the reciprocal axes of the conventional cell.", "The remaining notes are on the crystal's structure and ground state.", "r²SCAN can choose the wrong magnetic order, or give one to a crystal that really has none."], "caution": "Some of these results are doubtful; see the notes after them.", "structure": {"cell": {"a": 6.058, "c": 16.298}, "sites": [["Al", "3a", 0, 0, 0], ["Cr", "3a", 0, 0, 0.1912], ["Cr", "3a", 0, 0, 0.6919], ["V", "3a", 0, 0, 0.5028], ["S", "9b", 0.0008, 0.6916, 0.0952], ["S", "9b", 0.0215, 0.3548, 0.2632]], "relaxed_in": "r²SCAN", "starting_structure": "a calculated one from the Alexandria database"}, "values": {"refractive_index_at_long_wavelengths": 3.04, "electronic_permittivity": 9.24, "refractive_index_at_589_nm": 3.36, "refractive_index_at_589_nm_by_polarisation": {"across c": 3.24, "along c": 3.6}, "birefringence_at_long_wavelengths": 0.096, "birefringence_at_589_nm": 0.358, "abbe_number": null, "onset_of_direct_absorption_at_1_per_μm_eV": 1.77, "onset_above_band_gap_eV": 0.25, "onset_of_direct_absorption_at_10_per_μm_eV": 2.0, "direct_absorption_at_589_nm_per_μm": 8.4, "efficiency_of_an_ideal_solar_cell_0.5_μm_thick_by_direct_absorption_percent": 22.7}, "ground_state": {"method": "r²SCAN", "program": "dft", "energy_above_hull_meV_per_atom": 49, "magnetic_order": "ferromagnetic"}, "notes_on_the_results": {"notes": ["Every transition is moved up by 1.07 eV, which makes the least direct gap 1.77 eV, as in HSE06. The band gap in HSE06 is 1.52 eV, and without phonons nothing is absorbed between the two.", "The transition across r²SCAN's least direct gap, at a point near k = (0.06, 0.15, 0.02), is weak: its Kane energy 2|p|²/m is 0.04 eV, as a mean over polarisations. The first transition at that point whose mean Kane energy is 1 eV or more lies 2.10 eV higher.", "Up to 9 eV, the mean ε₂, smoothed by 0.1 eV, has a peak of 12 at 4.6 eV.", "Light of 589 nm lies above the direct gap, so the index there is the real part of a complex one, which we haven't tested and which can change fast with the wavelength. The mean index doesn't rise from 656 nm to 486, where it is 3.66 and 3.39, so it has no Abbe number.", "Sunlight (AM1.5G) offers 28.5 mA/cm² above the band gap of 1.52 eV, of which a film 500 nm thick on a mirror, with no reflection at its front, absorbs 20.4 by direct transitions. With only the radiative loss of a perfect absorber with that gap, a film's efficiency would be 22.7%. That is as uncertain as the absorption near the edge.", "The shift exceeds the gap that it corrects, so the strength of the absorption near the edge is uncertain. Where that absorption is strong, the index is uncertain too, even at long wavelengths. In a magnet one shift for all transitions is crude, and those within an ion's own shell, which colour many such crystals, are missing.", "The remaining notes are on the crystal's structure and ground state.", "Without a U, the gap in r²SCAN of a compound with moments on an open d shell can be several times too narrow."]}, "run_times": {"this_property": ["HSE06 single point with band energies (10 atoms, 50 k-points, bands at 6 k-points, spin-polarised): 47 s on 16 vCPUs (AMD EPYC).", "r²SCAN single point with independent-particle optics (10 atoms, 6×6×6 k-mesh, 95 bands, k·p interpolation between the k-points, spin-polarised): 79 s on 4 vCPUs (AMD EPYC).", "r²SCAN single point with independent-particle optics (10 atoms, 6×6×6 k-mesh, 1 k-point for the optics, 30 empty bands, spin-polarised): 85 s on 4 vCPUs (AMD EPYC).", "Together these used 23 vCPU-minutes."]}}